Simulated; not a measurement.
{"formula": "Sr8Rh3NbO16", "space_group": "I-42m", "property": "electric field gradients and quadrupole couplings", "method": {"name": "r²SCAN", "program": "dft", "known_error": "In our tests on 74 crystals, none a known magnet or with a U, 83 quadrupole couplings lay typically 10% from the measured ones, but small ones can be far off, and in four salts with nearly degenerate d orbitals Fe's Mössbauer splittings were mostly 1.6 to 3 times too large."}, "notes": ["The gradients are for atoms at rest. Vzz is the tensor's principal value of largest size. A coupling is the size of eQVzz/h, for the isotope's tabulated quadrupole moment Q (Stone, IAEA, INDC(NDS)-0833, 2021). A site's number counts its element's sites in the structure's order.", "The gradients are those of the magnetic state, whose order, uneven filling of the orbitals or slight distortion can give a site a gradient or an asymmetry that the structure's symmetry forbids. Where it makes a site's atoms differ, the largest is given. An NQR line leaves out the hyperfine field of that order, which would split it.", "The remaining notes are on the crystal's structure and ground state.", "Without a U, r²SCAN can turn an insulating oxide or halide with moments into a metal.", "r²SCAN can give a metal moments that are too large, or that the real one lacks, and can choose the wrong order."], "caution": "Some of these results are doubtful; see the notes after them.", "structure": {"cell": {"a": 5.513, "c": 25.577}, "sites": [["Sr", "4e", 0, 0, 0.1766], ["Sr", "4e", 0, 0, 0.3221], ["Sr", "8h", 0, 0.5, 0.0746], ["Rh", "2a", 0, 0, 0], ["Rh", "4d", 0, 0.5, 0.25], ["Nb", "2b", 0, 0, 0.5], ["O", "4e", 0, 0, 0.0814], ["O", "4e", 0, 0, 0.4203], ["O", "8h", 0, 0.5, 0.1695], ["O", "8i", 0.2091, 0.2091, 0.2498], ["O", "8i", 0.248, 0.248, 0.5]], "relaxed_in": "r²SCAN", "starting_structure": "a guess, made by putting other elements into another crystal's structure, and relaxing or resizing it with learned potentials"}, "values": {"sites": {"Sr1": {"Vzz_1e21_V_per_m2": -6.47, "asymmetry": 0.96, "isotope": "87Sr", "quadrupole_coupling_size_MHz": 47.7, "highest_NQR_line_MHz": 7.33}, "Sr2": {"Vzz_1e21_V_per_m2": 6.03, "asymmetry": 0.96, "isotope": "87Sr", "quadrupole_coupling_size_MHz": 44.5, "highest_NQR_line_MHz": 6.83}, "Sr3": {"Vzz_1e21_V_per_m2": -3.16, "asymmetry": 0.62, "isotope": "87Sr", "quadrupole_coupling_size_MHz": 23.3, "highest_NQR_line_MHz": 3.76}, "Rh1": {"Vzz_1e21_V_per_m2": -4.86, "asymmetry": 0.0}, "Rh2": {"Vzz_1e21_V_per_m2": 2.22, "asymmetry": 0.0}, "Nb": {"Vzz_1e21_V_per_m2": 3.12, "asymmetry": 0.0, "Vzz_axis": "along c (towards a neighbouring O)", "isotope": "93Nb", "quadrupole_coupling_size_MHz": 24.1, "highest_NQR_line_MHz": 4.02}, "O1": {"Vzz_1e21_V_per_m2": 7.67, "asymmetry": 0.02, "isotope": "17O", "quadrupole_coupling_size_MHz": 4.75, "highest_NQR_line_MHz": 1.42}, "O2": {"Vzz_1e21_V_per_m2": -0.21, "asymmetry": 0.31, "isotope": "17O", "quadrupole_coupling_size_MHz": 0.133, "highest_NQR_line_MHz": 0.039}, "O3": {"Vzz_1e21_V_per_m2": 8.69, "asymmetry": 0.04, "isotope": "17O", "quadrupole_coupling_size_MHz": 5.38, "highest_NQR_line_MHz": 1.61}, "O4": {"Vzz_1e21_V_per_m2": 12.6, "asymmetry": 0.16, "isotope": "17O", "quadrupole_coupling_size_MHz": 7.78, "highest_NQR_line_MHz": 2.32}, "O5": {"Vzz_1e21_V_per_m2": 5.59, "asymmetry": 0.01, "isotope": "17O", "quadrupole_coupling_size_MHz": 3.46, "highest_NQR_line_MHz": 1.04}}}, "ground_state": {"method": "r²SCAN", "program": "dft", "energy_above_hull_meV_per_atom": 2, "magnetic_order": "ferromagnetic", "kind_of_order_is_decided_in_this_method": false}, "notes_on_the_results": {"notes": ["At Sr1, Sr2, Sr3, Rh1, Rh2, O1, O2, O3, O4 and O5, a coarser mesh of k-points may change the gradient by up to a quarter, or by 0.04 × 10²¹ V/m² where it is small.", "Where the asymmetry is near 1, Vzz's sign and axis say little.", "The remaining notes are on the crystal's structure and ground state.", "The crystal's relaxation began in space group I-4 with 28 atoms in the primitive cell, and ended within 0.03 Å of the higher symmetry of space group I-42m.", "The magnetic order is undecided, since the lowest states are too close to rank with confidence.", "The Rh ions lie on a symmetry axis and, by a rough count from the net moment, may have their d level partly filled. Uniform strains that split it led to no clearly lower state, but no run started from a Jahn–Teller distortion that alternates from ion to ion. So r²SCAN could have missed a gap that needs such a distortion, or an order of the orbitals or charges.", "The ground state leaves out spin–orbit coupling, which is strong on Rh, and can change or remove the moments, and with them the order and any gap."]}, "run_times": {"this_property": ["r²SCAN single point with electric field gradients, 2 runs (28 atoms, spin-polarised): 1.7 min (128 k-points) and 3.6 min (256 k-points) on 16 vCPUs (AMD EPYC).", "r²SCAN single point (28 atoms, 512 k-points, spin-polarised): 5.8 min on 16 vCPUs (AMD EPYC).", "Together these used 3.0 vCPU-hours."]}}